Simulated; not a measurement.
{"material": "ZrO2 with Y on 6.25% of the cation sites, Sc on 6.25% of the cation sites and compensating vacancies on 3.12% of the O sites, stress-free", "wanted": "its permittivity, stiffness and piezoelectric constants", "series": ["ZrO2 with 2 X on cation sites, 2 Sc on cation sites and 2 anion vacancies, in a cell of 32 formula units, stress-free: the element X changes", "ZrO2 with 2 Y on cation sites, 2 X on cation sites and 2 anion vacancies, in a cell of 32 formula units, stress-free: the element X changes", "Fluorite oxides with 2 Y on cation sites, 2 Sc on cation sites and 2 anion vacancies, in a cell of 32 formula units, stress-free: the host changes", "ZrO2 with n Y on cation sites, n Sc on cation sites and n anion vacancies, in a cell of 32 formula units, stress-free: the number n changes"], "method": "Plane-wave PAW DFT in our DFT code, at 0 K, in a neutral periodic cell of 32 formula units, Zr28Y2Sc2O62, with a smooth cutoff centred at 570 eV (510 in HSE06). Structures were searched with the learned potential PET-MAD, and relaxed on the forces of r²SCAN+rVV10. The cations are in one fixed quasi-random arrangement. Vacancies and guest anions are on the lowest sites that a search of each stress-free phase found. The search for the tetragonal phase leans against forms in which Hf and Zr lose their eighth bond, so such a form can lie lower. The cell's edges are relaxed and its angles held, but for the monoclinic one. Values in r²SCAN, PBEsol, LDA and HSE06 are each relaxed again in that functional, on its own lattice. Gaps are between the last filled and the first empty level on four k-points that include Γ, after a search for lower electronic states. Optical permittivities and Born charges are by perturbation theory, on k-points that our DFT code refines. The ions' harmonic response, the stiffness and the Berry phases are by finite differences on the k-point (¼, ¼, ¼), and in HSE06 on those four points.", "definitions": "Permittivities are relative and at fixed strain, stiffnesses are at fixed field, and piezoelectric constants are the proper ones. All are those of one domain, with no part from moving walls, hopping defects or a change of phase. Axes 1, 2 and 3 are x, y and z, which lie along or near each cell's a, b and c. In the polar phase a is the long axis, and c points along the polarisation as counted from the fluorite structure. The tetragonal phase has a cell like the fluorite's, and its fourfold axis is that of its largest shift, which is usually a. d33f is along c, with the plane across it clamped. A mean is a third of the trace. The effective polar frequency is that at which one vibration with all the Born charges' strength would give the ions' part of the permittivity. The shifts are means along axis 3, for a field or a strain along it, and linearity is tested only there. Coordinations are Hoppe's effective ones.", "known_errors": ["Mean errors of r²SCAN+rVV10 against measurements at room temperature, with marks that were set beforehand: monoclinic and polar fluorites' static permittivity, 17% on 4 values (mark 25%); bulk yttria-stabilised zirconia's static permittivity, 21% on 4 values (mark 20%) and 44% on 1 change with doping, which misses; doped tetragonal and cubic films' static permittivity, 41% on 6 values (mark 25%), which misses; yttria-stabilised zirconia's optical permittivity, 9% on 1 value (mark 10%).", "For HfO2 and its alloys alone, the sizes were off by these amounts: static permittivity −31 to +145% (8 values).", "For ZrO2 and its alloys alone, the sizes were off by these amounts: static permittivity −11 to +27% (6 values); optical permittivity +9% (1 value).", "Laboratories differ by up to about half on these permittivities. Stiffnesses, piezoelectric constants, strained films and uncompensated vacancies weren't checked against measurements.", "Against denser k-meshes, in one or two doped cells, the semilocal permittivities, stiffnesses and e33 moved by 0.2% at most, and the shears' e by under 2%, but the one k-point splits tetragonal HfO2's two equal principal values by up to 6%.", "In 16 polar cells VASP, along our DFT code's patterns of shifts, differed on average by 2.9% in the ions' part of ε33, 3.7% in e33 and 0.6% in C33.", "In 3 doped hafnias, the standard deviation between two or three quasi-random arrangements was 0 to 2% in the monoclinic phase's mean static permittivity, 1 to 5% in the polar one's, 18 to 39% in the tetragonal one's and 7 to 43% in e33.", "In 5 doped zirconias, the standard deviation between two or three quasi-random arrangements was 0 to 1% in the monoclinic phase's mean static permittivity, 1 to 10% in the polar one's, 2 to 7% in the tetragonal one's and 3 to 32% in e33."], "doubts": ["Some of these results are doubtful; see the notes after them."], "phases": {"polar orthorhombic (Pca2₁)": {"mean_static_permittivity": {"r²SCAN+rVV10": 26.6, "r²SCAN": 27.0, "PBEsol": 27.8, "LDA": 30.2, "HSE06": 25.8}, "static_permittivity_11_22_33": {"r²SCAN+rVV10": [21.3, 25.6, 32.9], "r²SCAN": [21.8, 26.5, 32.7], "PBEsol": [22.6, 27.4, 33.2], "LDA": [21.5, 26.4, 42.5], "HSE06": [21.1, 25.3, 30.9]}, "mean_optical_permittivity": {"r²SCAN+rVV10": 4.9, "r²SCAN": 4.88, "PBEsol": 5.35, "LDA": 5.33, "HSE06": 4.54}, "e33_C_per_m2": {"r²SCAN+rVV10": -1.06, "r²SCAN": -0.87, "PBEsol": -0.97, "LDA": -0.95, "HSE06": -0.77}, "e31_C_per_m2": {"r²SCAN+rVV10": -0.33, "r²SCAN": -0.73, "PBEsol": -0.27, "LDA": 1.82, "HSE06": -0.82}, "e32_C_per_m2": {"r²SCAN+rVV10": -1.62, "r²SCAN": -1.55, "PBEsol": -1.45, "LDA": -1.53, "HSE06": -1.41}, "e15_C_per_m2": {"r²SCAN+rVV10": 0.02, "r²SCAN": -0.04, "PBEsol": 0.02, "LDA": 0.19, "HSE06": -0.05}, "e24_C_per_m2": {"r²SCAN+rVV10": 0.77, "r²SCAN": 0.74, "PBEsol": 0.79, "LDA": 0.98, "HSE06": 0.66}, "d33_pm_per_V": {"r²SCAN+rVV10": -1.8, "r²SCAN": -0.9, "PBEsol": -1.7, "LDA": -3.3, "HSE06": -0.6}, "d31_pm_per_V": {"r²SCAN+rVV10": 1.5, "r²SCAN": -0.4, "PBEsol": 1.5, "LDA": 10.5, "HSE06": -1.1}, "d32_pm_per_V": {"r²SCAN+rVV10": -4.4, "r²SCAN": -3.8, "PBEsol": -4.0, "LDA": -7.2, "HSE06": -3.1}, "d15_pm_per_V": {"r²SCAN+rVV10": 0.3, "r²SCAN": -0.6, "PBEsol": 0.3, "LDA": 3.1, "HSE06": -0.9}, "d24_pm_per_V": {"r²SCAN+rVV10": 11.0, "r²SCAN": 10.6, "PBEsol": 12.1, "LDA": 15.2, "HSE06": 9.1}, "d33f_pm_per_V": {"r²SCAN+rVV10": -2.79, "r²SCAN": -2.3, "PBEsol": -2.64, "LDA": -2.39, "HSE06": -1.96}, "C11_C22_C33_GPa": {"r²SCAN+rVV10": [342, 371, 380], "r²SCAN": [327, 368, 378], "PBEsol": [331, 358, 367], "LDA": [332, 384, 390], "HSE06": [326, 381, 390]}, "C23_C13_C12_GPa": {"r²SCAN+rVV10": [129, 115, 144], "r²SCAN": [127, 106, 133], "PBEsol": [127, 114, 140], "LDA": [139, 130, 161], "HSE06": [129, 102, 131]}, "C44_C55_C66_GPa": {"r²SCAN+rVV10": [71, 66, 97], "r²SCAN": [70, 62, 93], "PBEsol": [67, 63, 92], "LDA": [66, 64, 95], "HSE06": [73, 61, 95]}, "Hill_bulk_and_shear_moduli_GPa": {"r²SCAN+rVV10": [207, 91], "r²SCAN": [200, 89], "PBEsol": [202, 86], "LDA": [217, 87], "HSE06": [201, 91]}, "gap_eV": {"r²SCAN+rVV10": 3.98, "r²SCAN": 4.04, "PBEsol": 3.56, "LDA": 3.56, "HSE06": 5.18}, "lattice_constants_A": {"r²SCAN+rVV10": [5.263, 5.075, 5.121], "r²SCAN": [5.279, 5.086, 5.135], "PBEsol": [5.248, 5.064, 5.108], "LDA": [5.198, 5.031, 5.07], "HSE06": [5.261, 5.072, 5.119]}, "what_explains_them_in_r²SCAN+rVV10": {"volume_per_cation_site_A3": 34.2, "density_g_per_cm3": 5.788, "by_element": {"Y": {"coordination": 6.6, "bond_A": 2.28, "bader_charge_e": 2.24, "mean_born_charge_e": 3.95, "shift_against_O_pm_per_MV_per_cm": 1.64, "shift_against_O_pm_per_percent_of_strain": -1.18}, "Zr": {"coordination": 6.5, "bond_A": 2.14, "bader_charge_e": 2.68, "mean_born_charge_e": 5.31, "shift_against_O_pm_per_MV_per_cm": 1.27, "shift_against_O_pm_per_percent_of_strain": -0.84}, "Sc": {"coordination": 6.1, "bond_A": 2.124, "bader_charge_e": 2.12, "mean_born_charge_e": 4.01, "shift_against_O_pm_per_MV_per_cm": 1.01, "shift_against_O_pm_per_percent_of_strain": -1.01}, "O": {"coordination": 3.4, "bond_A": 2.145, "bader_charge_e": -1.35, "mean_born_charge_e": -2.65}}, "largest_shear_stress_that_the_held_shape_leaves_GPa": 0.9, "anions'_mean_polar_shift_A": 0.239, "vacancies'_and_guest_anions'_sites": [{"what": "anion vacancy", "bonded_sites": ["Y", "Zr", "Zr"], "nearest_dopant_A": 2.0, "nearest_vacancy_A": 5.8}, {"what": "anion vacancy", "bonded_sites": ["Sc", "Zr", "Zr"], "nearest_dopant_A": 2.1, "nearest_vacancy_A": 5.8}], "effective_polar_frequency_per_cm": 285, "ions'_part_of_the_permittivity_33": {"linear": 28.0, "between fields of ±1 MV/cm": 28.5}, "with_the_ions_clamped": {"e33_C_per_m2": 0.55, "C33_GPa": 418}, "ions'_part_of_e33_C_per_m2": {"linear": -1.61, "between strains of ±0.5%": -1.62}}, "second_code": {"method": "VASP 6.6.1, in r²SCAN+rVV10 at 600 eV on a shifted 2×2×2 k-mesh, from its own forces, stresses and Berry phases at our DFT code's structure, with the ions free only along our DFT code's patterns of shifts", "ions'_part_of_the_permittivity_33": {"our DFT code": 28.03, "VASP": 28.1}, "e33_C_per_m2": {"our DFT code": -1.06, "VASP": -1.11}, "C33_GPa": {"our DFT code": 380, "VASP": 380}}}, "tetragonal (P4₂/nmc)": {"mean_static_permittivity": {"r²SCAN+rVV10": 33.9, "r²SCAN": 41.0, "PBEsol": 36.6, "LDA": 33.3, "HSE06": 30.2}, "static_permittivity's_principal_values": {"r²SCAN+rVV10": [25.5, 33.1, 43.2], "r²SCAN": [26.4, 34.4, 62.4], "PBEsol": [27.9, 34.7, 47.2], "LDA": [26.2, 32.8, 40.9], "HSE06": [27.3, 27.6, 35.8]}, "mean_optical_permittivity": {"r²SCAN+rVV10": 4.99, "r²SCAN": 4.97, "PBEsol": 5.45, "LDA": 5.45, "HSE06": 4.61}, "Hill_bulk_and_shear_moduli_GPa": {"r²SCAN+rVV10": [194, 63]}, "gap_eV": {"r²SCAN+rVV10": 4.44, "r²SCAN": 4.43, "PBEsol": 3.9, "LDA": 3.88, "HSE06": 5.52}, "lattice_constants_A": {"r²SCAN+rVV10": [5.14, 5.111, 5.102], "r²SCAN": [5.16, 5.123, 5.115], "PBEsol": [5.123, 5.099, 5.09], "LDA": [5.074, 5.054, 5.047], "HSE06": [5.126, 5.121, 5.105]}, "share_of_Hf_and_Zr_with_eight_bonds_of_those_that_vacancies_allow": {"r²SCAN+rVV10": 0.9, "r²SCAN": 0.86, "PBEsol": 0.9, "LDA": 0.95, "HSE06": 0.57}, "what_explains_them_in_r²SCAN+rVV10": {"volume_per_cation_site_A3": 33.51, "density_g_per_cm3": 5.906, "by_element": {"Y": {"coordination": 7.9, "bond_A": 2.319, "bader_charge_e": 2.26, "mean_born_charge_e": 3.98, "shift_against_O_pm_per_MV_per_cm": 1.27}, "Zr": {"coordination": 6.9, "bond_A": 2.158, "bader_charge_e": 2.69, "mean_born_charge_e": 5.39, "shift_against_O_pm_per_MV_per_cm": 1.48}, "Sc": {"coordination": 6.3, "bond_A": 2.161, "bader_charge_e": 2.13, "mean_born_charge_e": 3.94, "shift_against_O_pm_per_MV_per_cm": 1.29}, "O": {"coordination": 3.5, "bond_A": 2.168, "bader_charge_e": -1.36, "mean_born_charge_e": -2.69}}, "largest_shear_stress_that_the_held_shape_leaves_GPa": 0.5, "anions'_mean_tetragonal_shift_along_a_b_c_A": [0.17, 0.1, 0.02], "vacancies'_and_guest_anions'_sites": [{"what": "anion vacancy", "bonded_sites": ["Zr", "Zr", "Zr", "Zr"], "nearest_dopant_A": 4.0, "nearest_vacancy_A": 5.7}, {"what": "anion vacancy", "bonded_sites": ["Sc", "Zr", "Zr", "Zr"], "nearest_dopant_A": 2.1, "nearest_vacancy_A": 5.7}], "effective_polar_frequency_per_cm": 250, "ions'_part_of_the_permittivity_33": {"linear": 37.1, "between fields of ±1 MV/cm": 37.0}}}, "monoclinic (P2₁/c)": {"mean_static_permittivity": {"r²SCAN+rVV10": 19.1, "r²SCAN": 19.5, "PBEsol": 19.9, "LDA": 18.7, "HSE06": 18.7}, "static_permittivity's_principal_values": {"r²SCAN+rVV10": [16.5, 19.5, 21.2], "r²SCAN": [16.9, 20.0, 21.5], "PBEsol": [17.3, 20.4, 22.1], "LDA": [16.3, 19.1, 20.9], "HSE06": [16.5, 19.2, 20.6]}, "mean_optical_permittivity": {"r²SCAN+rVV10": 4.72, "r²SCAN": 4.7, "PBEsol": 5.12, "LDA": 5.12, "HSE06": 4.37}, "Hill_bulk_and_shear_moduli_GPa": {"r²SCAN+rVV10": [191, 86]}, "gap_eV": {"r²SCAN+rVV10": 4.1, "r²SCAN": 4.14, "PBEsol": 3.67, "LDA": 3.63, "HSE06": 5.29}, "lattice_constants_A": {"r²SCAN+rVV10": [5.319, 5.171, 5.209], "r²SCAN": [5.338, 5.187, 5.218], "PBEsol": [5.31, 5.165, 5.199], "LDA": [5.265, 5.125, 5.16], "HSE06": [5.324, 5.18, 5.199]}, "what_explains_them_in_r²SCAN+rVV10": {"angles_deg": [90.0, 90.0, 99.0], "volume_per_cation_site_A3": 35.37, "density_g_per_cm3": 5.595, "by_element": {"Y": {"coordination": 6.7, "bond_A": 2.273, "bader_charge_e": 2.25, "mean_born_charge_e": 3.96, "shift_against_O_pm_per_MV_per_cm": 0.56}, "Zr": {"coordination": 6.6, "bond_A": 2.137, "bader_charge_e": 2.68, "mean_born_charge_e": 5.22, "shift_against_O_pm_per_MV_per_cm": 0.56}, "Sc": {"coordination": 5.8, "bond_A": 2.11, "bader_charge_e": 2.1, "mean_born_charge_e": 3.9, "shift_against_O_pm_per_MV_per_cm": 0.61}, "O": {"coordination": 3.4, "bond_A": 2.142, "bader_charge_e": -1.35, "mean_born_charge_e": -2.61}}, "largest_shear_stress_that_the_held_shape_leaves_GPa": 1.2, "vacancies'_and_guest_anions'_sites": [{"what": "anion vacancy", "bonded_sites": ["Sc", "Zr", "Zr"], "nearest_dopant_A": 2.1, "nearest_vacancy_A": 8.6}, {"what": "anion vacancy", "bonded_sites": ["Sc", "Zr", "Zr"], "nearest_dopant_A": 2.1, "nearest_vacancy_A": 8.6}], "effective_polar_frequency_per_cm": 344, "ions'_part_of_the_permittivity_33": {"linear": 14.7, "between fields of ±1 MV/cm": 14.7}}}}, "changes": {"from": "ZrO2, stress-free", "the polar phase's mean static permittivity": {"r²SCAN+rVV10": 1.6, "r²SCAN": 1.2, "PBEsol": 1.4, "LDA": 5.7, "HSE06": 1.0, "methods_agree_on_the_sign": "yes"}, "the polar phase's e33, in C/m²": {"r²SCAN+rVV10": 0.6, "r²SCAN": 0.61, "PBEsol": 0.59, "LDA": 0.83, "HSE06": 0.64, "methods_agree_on_the_sign": "yes"}, "the polar phase's d33 with its plane clamped, in pm/V": {"r²SCAN+rVV10": 1.64, "r²SCAN": 1.6, "PBEsol": 1.65, "LDA": 2.37, "HSE06": 1.6, "methods_agree_on_the_sign": "yes"}, "the tetragonal phase's mean static permittivity": {"r²SCAN+rVV10": -14.8, "r²SCAN": -15.8, "PBEsol": -14.9, "LDA": -6.9, "HSE06": -22.1, "methods_agree_on_the_sign": "yes"}, "the monoclinic phase's mean static permittivity": {"r²SCAN+rVV10": -0.7, "r²SCAN": -0.6, "PBEsol": -0.7, "LDA": -0.8, "HSE06": -0.5, "methods_agree_on_the_sign": "yes"}}, "r²SCAN+rVV10_structure_of_the_polar_phase": {"cell_A": [[10.525, 0.0, 0.0], [0.0, 10.15, 0.0], [0.0, 0.0, 10.243]], "fractional_positions": {"Y": "0.9900 0.9980 0.9914; 0.4905 0.4808 0.4812", "Zr": "0.9887 0.9974 0.4999; 0.0135 0.7554 0.7511; 0.0206 0.7572 0.2502; 0.9798 0.4903 0.0037; 0.9825 0.4931 0.5038; 0.0147 0.2623 0.7547; 0.0145 0.2587 0.2538; 0.7622 0.9926 0.7452; 0.7743 0.9777 0.2321; 0.7367 0.7495 0.9901; 0.7575 0.7589 0.4908; 0.7597 0.4833 0.2549; 0.7302 0.2618 0.0028; 0.7406 0.2651 0.5188; 0.4856 0.9966 0.0042; 0.4856 0.9899 0.4994; 0.5078 0.7646 0.7651; 0.5153 0.7587 0.2465; 0.4825 0.4915 0.0023; 0.5129 0.2599 0.7524; 0.2640 0.9927 0.7515; 0.2679 0.9915 0.2531; 0.2323 0.7564 0.9988; 0.2360 0.7587 0.5047; 0.2692 0.4921 0.7486; 0.2602 0.4938 0.2481; 0.2304 0.2626 0.0036; 0.2348 0.2596 0.5025", "Sc": "0.7658 0.4921 0.7572; 0.4936 0.2574 0.2377", "O": "0.8590 0.8566 0.8659; 0.8919 0.8605 0.6193; 0.8756 0.8587 0.3691; 0.8815 0.8512 0.1249; 0.9262 0.5976 0.8358; 0.8147 0.5965 0.5826; 0.9186 0.6010 0.3326; 0.8129 0.5904 0.0834; 0.8669 0.3541 0.8824; 0.8849 0.3591 0.6307; 0.8631 0.3616 0.3840; 0.8777 0.3575 0.1340; 0.9236 0.0942 0.8035; 0.8111 0.0846 0.5643; 0.9097 0.1030 0.3273; 0.8163 0.0985 0.0783; 0.6120 0.8984 0.8710; 0.6324 0.8515 0.6170; 0.6277 0.8986 0.3667; 0.6372 0.8855 0.1164; 0.6717 0.6561 0.8217; 0.6573 0.6321 0.3622; 0.5671 0.6581 0.0740; 0.6101 0.3885 0.8794; 0.6356 0.3939 0.6291; 0.6245 0.3376 0.3686; 0.6264 0.3970 0.1268; 0.6790 0.1558 0.8282; 0.5761 0.1448 0.5823; 0.5759 0.1499 0.0899; 0.3655 0.8583 0.8791; 0.3873 0.8597 0.6295; 0.3694 0.8515 0.3773; 0.3882 0.8598 0.1268; 0.4315 0.5931 0.8255; 0.3381 0.6043 0.5789; 0.4262 0.5920 0.3018; 0.3127 0.5916 0.0671; 0.3631 0.3578 0.8726; 0.3809 0.3489 0.6239; 0.3561 0.3569 0.3691; 0.3750 0.3592 0.1195; 0.4278 0.0950 0.8293; 0.3180 0.0902 0.5730; 0.4384 0.0886 0.3289; 0.3213 0.0971 0.0806; 0.1201 0.8850 0.8674; 0.1371 0.8955 0.6223; 0.1175 0.8959 0.3745; 0.1420 0.8886 0.1282; 0.1805 0.6543 0.8208; 0.0706 0.6573 0.5750; 0.1778 0.6565 0.3300; 0.0649 0.6587 0.0751; 0.1150 0.3948 0.8777; 0.1346 0.3968 0.6260; 0.1103 0.3945 0.3770; 0.1276 0.4003 0.1270; 0.1740 0.1525 0.8317; 0.0659 0.1629 0.5741; 0.1766 0.1537 0.3289; 0.0722 0.1689 0.0841"}}, "notes_on_the_results": {"doubts": ["Of two searches for the stress-free polar phase, before any neutral vacancy was added, the less distorted cell was kept, which lay 16% of the way to another phase or variant. The other, at 41%, was 4 meV per formula unit lower in r²SCAN+rVV10.", "In HSE06 the tetragonal cell has distorted with the cell's own period, and only 57% of the Hf and Zr that could have eight bonds keep them. That can halve its permittivity. The other methods are in a less distorted form."]}, "run_times": ["one phase's search with PET-MAD, and its r²SCAN+rVV10 relaxations in our DFT code, 6 runs (94 atoms): 940 to 5,925 s each on 8 vCPUs (AMD EPYC, AMD EPYC 9755, Intel Xeon).", "r²SCAN+rVV10 relaxations and responses to fields and strains, for 3 phases, in our DFT code (94 atoms): 2,834 s on 16 vCPUs (AMD EPYC).", "the phases relaxed again in r²SCAN, in our DFT code, with steps from PET-MAD (94 atoms): 366 s on 8 vCPUs (Intel Xeon).", "r²SCAN relaxations and responses to fields and strains, for 3 phases, in our DFT code (94 atoms): 2,439 s on 16 vCPUs (Intel Xeon).", "the phases relaxed again in PBEsol, in our DFT code, with steps from PET-MAD (94 atoms): 139 s on 8 vCPUs (AMD EPYC).", "PBEsol relaxations and responses to fields and strains, for 3 phases, in our DFT code (94 atoms): 898 s on 16 vCPUs (AMD EPYC).", "the phases relaxed again in LDA, in our DFT code, with steps from PET-MAD (94 atoms): 152 s on 8 vCPUs (Intel Xeon).", "LDA relaxations and responses to fields and strains, for 3 phases, in our DFT code (94 atoms): 818 s on 16 vCPUs (AMD EPYC).", "HSE06 relaxations and responses to fields and strains, for 3 phases, in our DFT code (94 atoms): 11,442 s on 16 vCPUs (AMD EPYC)."]}